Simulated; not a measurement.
{"formula": "Rh2GeSb", "space_group": "P2_1/m", "property": "electric field gradients and quadrupole couplings", "method": {"name": "r²SCAN", "program": "dft", "known_error": "In our tests on 74 crystals, 83 quadrupole couplings of various elements lay typically 10% from the measured ones, and within 25% four times in five, though small ones can be far off."}, "notes": ["The gradients are for atoms at rest. Vzz is the tensor's principal value of largest size. A coupling is the size of eQVzz/h, for the isotope's tabulated quadrupole moment Q (Stone, IAEA, INDC(NDS)-0833, 2021). A site's number counts its element's sites in the structure's order.", "Spin–orbit coupling is left out, which can move the gradients at and beside Sb. In our tests it moved some heavy elements' by next to nothing, and Bi's in Bi₂Se₃ by over half."], "caution": "Some of these results are doubtful; see the notes after them.", "values": {"sites": {"Rh1": {"Vzz_1e21_V_per_m2": 4.86, "asymmetry": 0.42}, "Rh2": {"Vzz_1e21_V_per_m2": 2.69, "asymmetry": 0.67}, "Ge": {"Vzz_1e21_V_per_m2": 6.64, "asymmetry": 0.9, "isotope": "73Ge", "quadrupole_coupling_size_MHz": 31.5, "highest_NQR_line_MHz": 4.88}, "Sb": {"Vzz_1e21_V_per_m2": -12.7, "asymmetry": 0.98, "isotope": "121Sb", "quadrupole_coupling_size_MHz": 167, "highest_NQR_line_MHz": 44.4}}}, "structure": {"cell": {"a": 5.676, "b": 3.739, "c": 6.392, "beta": 90.17}, "sites": [["Rh", "2e", 0.0018, 0.25, 0.2198], ["Rh", "2e", 0.4957, 0.25, 0.3112], ["Ge", "2e", 0.8057, 0.25, 0.5803], ["Sb", "2e", 0.2992, 0.25, 0.9115]], "relaxed_in": "r²SCAN", "starting_structure": "a calculated one from the Open Quantum Materials Database"}, "ground_state": {"method": "r²SCAN", "program": "dft", "energy_above_hull_meV_per_atom": 17, "magnetic_order": "none"}, "notes_on_the_results": {"notes": ["By Löwdin's projections, Sb's p orbital along the axis of Vzz holds 1.13 electrons, and the two across it 1.03 each on average. These counts move charge from anions to cations, so they compare only between sites with like neighbours, and to about 0.03 electron. In our tests an imbalance of under 0.2 electron followed the gradient poorly.", "At Rh1, Rh2 and Ge, a coarser mesh of k-points may change the gradient by up to a quarter, or by 0.04 × 10²¹ V/m² where it is small.", "Where the asymmetry is near 1, Vzz's sign and axis say little.", "The remaining notes are on the crystal's structure and ground state.", "The crystal lies 17 meV per atom above another structure of this formula, one built by analogy with a form of Rh₂GeP, in space group P2_1/c."]}, "run_times": {"this_property": ["r²SCAN single point with electric field gradients, 2 runs (8 atoms): 19 s (1,320 k-points) and 35 s (2,880 k-points) on 16 vCPUs (AMD EPYC).", "r²SCAN single point (8 atoms, 648 k-points): 15 s on 16 vCPUs (AMD EPYC).", "Together these used 18 vCPU-minutes."]}}